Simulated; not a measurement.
{"formula": "CaNb2O4", "space_group": "Pbcm", "property": "dielectric response", "method": {"name": "r²SCAN perturbation theory, at 0 K", "program": "dft", "known_error": "In our tests against measurements, in r²SCAN, electronic permittivities over 5, in transition metals' compounds, were typically 16% too high (12 crystals), and static ones under 20 in those compounds were 13% off (10, mostly measured at room temperature)."}, "notes": ["The indices and the reflectance, at normal incidence, hold well below the gap and above the vibrations, and the polarisability is by Clausius and Mossotti's relation. A single permittivity is a mean over directions, and the single index and the reflectance follow from the mean electronic permittivity. The principal indices are listed lowest first, and the birefringence is their spread.", "Tensors have x along a and y in the plane of a and b, and a Born tensor is that of the atom at its site's listed position, with a row for each direction of the field. An element's sites are numbered in the structure's order.", "The listed frequencies are harmonic, at Γ and transverse, with each degenerate set given once. Stability away from Γ wasn't calculated.", "The remaining notes are on the crystal's structure and ground state.", "The gap in r²SCAN is typically 20 to 30% too narrow, by our tests."], "structure": {"cell": {"a": 5.058, "b": 11.896, "c": 5.844}, "sites": [["Ca", "4d", 0.1914, 0.0038, 0.25], ["Nb", "4c", 0.3441, 0.25, 0], ["Nb", "4d", 0.1596, 0.7463, 0.25], ["O", "4d", 0.4859, 0.8565, 0.25], ["O", "4d", 0.494, 0.6401, 0.25], ["O", "8e", 0.0075, 0.1378, 0.5043]], "relaxed_in": "r²SCAN", "starting_structure": "a measured one from the Crystallography Open Database"}, "values": {"static_permittivity": 11.7, "electronic_permittivity": 7.92, "ionic_permittivity": 3.74, "refractive_index": 2.81, "principal_refractive_indices": [2.001, 3.139, 3.147], "birefringence": 1.146, "reflectance_below_the_gap": 0.226, "electronic_polarisability_Å3_per_formula_unit": 14.6, "static_permittivity_tensor": [[13.2, 0, 0], [0, 7.79, 0], [0, 0, 14.0]], "electronic_permittivity_tensor": [[9.9, 0, 0], [0, 4.0, 0], [0, 0, 9.85]], "born_charges_e": [{"site": "Ca", "mean": 2.71, "tensor": [[2.03, 0.02, 0], [0.03, 4.1, 0], [0, 0, 2.0]]}, {"site": "Nb1", "mean": 2.14, "tensor": [[2.43, 0, 0], [0, 1.3, 0.09], [0, 0.14, 2.67]]}, {"site": "Nb2", "mean": 2.23, "tensor": [[2.81, -0.01, 0], [0.01, 1.3, 0], [0, 0, 2.57]]}, {"site": "O1", "mean": -1.72, "tensor": [[-1.91, 0.35, 0], [0.26, -1.54, 0], [0, 0, -1.71]]}, {"site": "O2", "mean": -1.78, "tensor": [[-1.99, 0.25, 0], [0.26, -1.57, 0], [0, 0, -1.79]]}, {"site": "O3", "mean": -1.78, "tensor": [[-1.68, -0.04, 0.07], [-0.01, -1.8, 0.04], [0.1, 0.05, -1.87]]}], "infrared_active_frequencies_cm-1": [148, 168, 187, 232, 248, 253, 255, 279, 317, 338, 350, 363, 419, 423, 440, 446, 456, 461, 462, 468, 471, 486, 490, 492, 501, 520, 541, 560, 592, 636, 671], "permittivity_that_each_adds": [0.47, 0.0, 0.18, 0.01, 0.0, 0.0, 0.05, 0.01, 0.85, 0.0, 0.01, 0.0, 0.0, 0.0, 0.35, 0.5, 0.03, 0.16, 0.41, 0.08, 0.07, 0.0, 0.0, 0.18, 0.0, 0.0, 0.01, 0.06, 0.0, 0.29, 0.0], "other_optical_frequencies_cm-1": [49, 66, 139, 145, 202, 207, 209, 219, 224, 246, 251, 263, 270, 275, 276, 286, 296, 334, 337, 354, 363, 409, 412, 414, 420, 426, 429, 441, 442, 448, 451, 459, 461, 461, 465, 470, 471, 482, 484, 485, 494, 495, 501, 524, 524, 532, 554, 562, 654, 708], "highest_polar_longitudinal_frequency_cm-1": 716}, "ground_state": {"method": "r²SCAN", "program": "dft", "energy_above_hull_meV_per_atom": 0, "magnetic_order": "none"}, "notes_on_the_results": {"notes": ["Of the 3.74 that the ions add to the mean permittivity, 0.85 comes from the vibration at 317 cm⁻¹ (kinetic energy 76% Ca and 18% Nb), 0.50 from that at 446 cm⁻¹ (83% O and 15% Nb) and 0.47 from that at 148 cm⁻¹ (80% Ca and 16% Nb). The polar vibrations' mean frequency, weighted by what each adds and taken over inverse squares, is 285 cm⁻¹.", "The lowest optical vibration's kinetic energy is 76% Nb and 24% O, and the highest one's 80% O and 20% Nb.", "The structure's symmetry forbids piezoelectricity."]}, "run_times": {"this_property": ["r²SCAN DFPT Γ-point phonons, permittivity and Born charges with their ground state (28 atoms, 48 k-points, 720-point k-mesh for the field's response in a reduced basis): 13 min on 16 vCPUs (AMD EPYC)."]}}